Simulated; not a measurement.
{"formula": "CoCu14Ga", "space_group": "Amm2", "property": "magnetic ground state among collinear orders", "method": {"name": "r²SCAN", "program": "dft", "known_error": "On metals of V to Ni other than oxides and halides in our tests, it told rightly whether a magnet has a net moment or is an antiferromagnet in 82 of 96, made strong magnets' net moments 14% too large on average, and gave moments to 13 of 22 that have no magnetic order. Its competing phases and elements may have used any of our builds. Put on one zero, their energies agreed within 0.13 meV per atom in nine of ten, but about one magnetic run in fifty ended in another state."}, "notes": ["The moments are spins alone, and a site's is that within a sphere whose radius is about 0.4 of its atom's shortest bond.", "r²SCAN puts the magnetic metals Cr, Fe and Co too low in energy beside many of their compounds, so one that has been made can seem unstable, most of all where that element is among its competing phases.", "Plain r²SCAN's moments in the antiferromagnetic metals that we tested were about right where the measured ones are large, but 1 to 2 μB too high where those are about 2 μB or less. Plain r²SCAN also gives moments, small or large, to many metals that have no magnetic order."], "caution": "Some of these results are doubtful; see the notes after them.", "structure": {"cell": {"a": 8.341, "b": 5.051, "c": 8.797}, "sites": [["Co", "2a", 0, 0, 0], ["Cu", "2b", 0.5, 0, 0.1637], ["Cu", "2b", 0.5, 0, 0.6625], ["Cu", "4c", 0.2524, 0, 0.8295], ["Cu", "4c", 0.251, 0, 0.3285], ["Cu", "4d", 0, 0.2508, 0.2482], ["Cu", "4e", 0.5, 0.2488, 0.4136], ["Cu", "8f", 0.2518, 0.248, 0.0796], ["Ga", "2a", 0, 0, 0.4979]], "relaxed_in": "r²SCAN", "starting_structure": "a calculated one from the Alexandria database"}, "values": {"magnetic_order": "antiferromagnetic", "kind_of_order_is_decided_in_this_method": true, "net_moment_μB_per_formula_unit": 0.0, "site_moments_μB": {"Co": [1.62, -1.62]}, "list_of_orders": [{"order": "the ground state's order (spins opposed in none of the Co–Co pairs at 5.03 Å, none at 5.08 Å and all at 8.34 Å)", "energy_meV_per_magnetic_atom": -13.2}, {"order": "spins opposed in none of the Co–Co pairs at 5.03 Å, all at 5.08 Å and all at 8.34 Å", "energy_meV_per_magnetic_atom": -5.3}, {"order": "spins opposed in all of the Co–Co pairs at 5.03 Å, half at 5.08 Å and none at 8.34 Å", "energy_meV_per_magnetic_atom": -3.6}, {"order": "parallel spins", "energy_meV_per_magnetic_atom": 0}]}, "ground_state": {"method": "r²SCAN", "program": "dft", "energy_above_hull_meV_per_atom": 35}, "notes_on_the_results": {"notes": ["By their coarse meshes of k-points, the list's energies can be several meV off.", "Spins are parallel out to 5.07 Å, and opposed in all of the Co–Co pairs at 8.34 Å and in none at 8.76 Å. The spins form alternating (100) layers, 8.3 Å apart.", "This is the lowest state found from seven collinear starts. The list's distances and energies, per Co, are from rougher runs with fewer k-points, on the structure relaxed from parallel spins. With the two compared states relaxed and with the full k-points, this state lies 12.4 meV per Co below parallel spins. The list leaves out further states, from +1.5 up."]}}